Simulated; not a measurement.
{"formula": "Ti3O3N2", "space_group": "Cm", "property": "band gap", "method": {"name": "HSE06, without phonons or spin–orbit coupling, but for the values that name the coupling", "program": "dft", "known_error": "In our tests on 25 oxides of early transition metals to which it gave 2 to 4 eV, HSE06 missed the measured gap, mostly an edge of absorption, by 0.4 eV on average, and was usually too wide."}, "notes": ["HSE06's band edges were sought on its k-mesh, at points where the ground state's bands lie at or near their edges, and where its own levels pointed to a narrower gap. So a place that symmetry doesn't fix is usually taken from those bands, and is only rough.", "Coordinates of k are in the reciprocal axes of the conventional cell."], "structure": {"cell": {"a": 9.694, "b": 3.821, "c": 9.836, "beta": 90.53}, "sites": [["Ti", "2a", 0, 0, 0], ["Ti", "2a", 0.0014, 0, 0.3748], ["Ti", "2a", 0.0543, 0, 0.6832], ["Ti", "2a", 0.6549, 0, 0.1916], ["Ti", "2a", 0.7138, 0, 0.4907], ["Ti", "2a", 0.7195, 0, 0.8739], ["O", "2a", 0.5389, 0, 0.0047], ["O", "2a", 0.6077, 0, 0.6855], ["O", "2a", 0.807, 0, 0.0492], ["O", "2a", 0.8089, 0, 0.3159], ["O", "2a", 0.8961, 0, 0.8117], ["O", "2a", 0.9017, 0, 0.5518], ["N", "2a", 0.0918, 0, 0.1791], ["N", "2a", 0.1591, 0, 0.8622], ["N", "2a", 0.1647, 0, 0.5137], ["N", "2a", 0.5487, 0, 0.3611]], "relaxed_in": "r²SCAN", "starting_structure": "a calculated one from the Alexandria database"}, "values": {"band_gap_eV": 2.84, "gap_type": "indirect", "valence_top_at": "Γ", "conduction_bottom_at": "zone-boundary point k = (1, 0, 0)", "least_direct_gap_eV": 2.97, "least_direct_gap_at": "near k = (0.32, 0, 0.02)", "band_gap_with_spin_orbit_eV": 2.84}, "ground_state": {"method": "r²SCAN", "program": "dft", "energy_above_hull_meV_per_atom": 10, "band_gap_eV": 1.96, "magnetic_order": "none"}, "notes_on_the_results": {"notes": ["Spin–orbit coupling doesn't change the gap in r²SCAN on this structure, and so is taken not to change HSE06's."]}, "run_times": {"this_property": ["HSE06 single point with band energies (16 atoms, 81 k-points, bands at 4 k-points): 29 s on 16 vCPUs (AMD EPYC).", "r²SCAN+SOC single point with band energies (16 atoms, 48 k-points, with a search for the band edges over many further k-points): 32 s on 16 vCPUs (AMD EPYC).", "Together these used 16 vCPU-minutes.", "Of these, the runs added for a study of the band edges with spin–orbit coupling (methods run: r²SCAN+SOC) used 8.5 vCPU-minutes.", "A calculation may also rest on runs that weren't added for it."]}}